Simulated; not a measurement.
{"title": "The residual resistivity of NiAl (CsCl type) with Mg on sites of Al, 25.0 for each 100 of all its sites, which is 50% of its Al sites", "composition, at.%": {"Ni": 50.0, "Al": 25.0, "Mg": 25.0}, "the perfect crystal": "NiAl (CsCl type), Pm-3m (221)", "series": ["The residual resistivity of NiAl (CsCl type) with Mg on sites of Al", "The residual resistivity of NiAl (CsCl type) with defects, about 25 for each 100 of all the crystal's sites", "The residual resistivity of aluminides with Mg on sites of Al, about 25 for each 100 of all the crystal's sites"], "method": "The Kubo–Greenwood formula, summed by our own script on the levels and velocities of plane-wave PAW DFT in VASP 6.6.1, in r²SCAN, PBEsol and LDA, all on structures that PBEsol relaxed at 400 eV on 2×2×2 k-points. Each method has one self-consistent run on each cell, on 8 other inequivalent k-points, at 400 eV, with a Gaussian smearing of 0.1 eV and the PBE PAW datasets Mg, Al and Ni. These cells have no spin, since PBEsol, begun with parallel moments, had kept none over 0.15 μB by the end of its relaxation, though its iterations can lose weak ones. A periodic cell conducts perfectly by itself, so each one's conductivity, as a mean over directions, was summed with an added scattering rate η of 0.1 to 0.5 eV (a Lorentzian's half width), and fitted to 1/(ρ + aη) + cη. The result is the cells' mean ρ, and the extrapolation is our own. The atoms are at rest, so it leaves out phonons, as well as grain boundaries, surfaces, spin–orbit coupling and localisation beyond the cell.", "structures found by": "Three supercells of different shapes each had 106 Ni and 106 Al sites. In each, 53 random Al atoms were replaced by Mg. Each cell was shaken and relaxed on the learned potential PET-MAD, and PBEsol then relaxed its atoms and its cell. The disorder is frozen in, and wasn't annealed. We didn't calculate whether the crystal would hold so much, or would hold it in this form, so a real film may instead have other defects, clusters or a second phase.", "our tests": "We compared about 680 of our results with about 3 defects for each 100 sites, in PBEsol, with the dilute limit by another method and program, which they needn't match exactly. In hosts with ample carriers, about 530 defects with no spin gave a median of 0.99 times that limit, with four fifths between 0.78 and 1.22 times, and all between 0.3 and 2.5. Another 70 weak scatterers, whose limit is under 5 µΩ·cm, gave 0.8 to 2.3 times, and 34 that were run with spin 0.2 to 1.9. In semimetals and other hosts with few carriers, 46 gave 0.1 to 3.3 times. That leaves out the cases that we call unresolved and ten whose guests lay in another place, and no larger amount was compared. The functionals share these errors, so their spread is no bound on them.", "lab check": "This method narrowly passed its lab check on crystals. r²SCAN (or PBEsol, for three with moments) was off by a factor of 1.32 on average, where our limit for passing is 1.35, against the measured residual resistivities of 21 crystals with 2 to 26% of vacancies or solutes. It gave 0.6 to 1.3 times the measured value, but 3.5 times for one nitride whose perfect crystal is unstable. It put in the right order all ten pairs that differ only in amount, and whose measured values differ by over 20%. None had interstitials or exchanged atoms, and none was of NiAl, TiN, Ru, Mo, Rh or Ir.", "results": {"r²SCAN": {"the residual resistivity, in µΩ·cm": 9.8, "the same from each cell alone, µΩ·cm": [10.4, 9.1, 10.0], "the same from η of 0.2 to 0.6 eV, µΩ·cm": 10.7, "the same for the perfect crystal, which should give zero, µΩ·cm": 0.3, "states at the Fermi level, per eV and atom": 0.5, "the perfect crystal's states there": 0.38}, "PBEsol": {"the residual resistivity, in µΩ·cm": 9.3, "the same from each cell alone, µΩ·cm": [10.1, 8.6, 9.2], "the same from η of 0.2 to 0.6 eV, µΩ·cm": 10.1, "the same for the perfect crystal, which should give zero, µΩ·cm": 0.3, "states at the Fermi level, per eV and atom": 0.5, "the perfect crystal's states there": 0.39}, "LDA": {"the residual resistivity, in µΩ·cm": 9.3, "the same from each cell alone, µΩ·cm": [10.1, 8.6, 9.1], "the same from η of 0.2 to 0.6 eV, µΩ·cm": 10.1, "the same for the perfect crystal, which should give zero, µΩ·cm": 0.3, "states at the Fermi level, per eV and atom": 0.49, "the perfect crystal's states there": 0.39}}, "the methods' range, as % of their mean": 5, "the resistivity over the number of defects for each 100 of all the sites, µΩ·cm": {"r²SCAN": 0.39, "PBEsol": 0.37, "LDA": 0.37}, "the relaxed cells, in PBEsol": {"density, g/cm³": 5.55, "the perfect crystal's density, g/cm³": 6.1, "swelling over the perfect crystal with as many sites, % by volume (unsure by 0.5 points or more)": 8.1, "the largest principal strain of any cell against the perfect crystal, at equal volumes, % (unsure by up to 2 points)": 0.6, "rms move of the atoms from their sites, Å": 0.1, "shortest and typical distance from an atom of the first element to the nearest of the second, Å": {"Al–Al": [2.84, 2.91], "Al–Mg": [2.85, 2.91], "Al–Ni": [2.38, 2.45], "Mg–Mg": [2.83, 2.89], "Mg–Ni": [2.48, 2.54], "Ni–Ni": [2.6, 2.77]}}, "the first cell": {"vectors, Å": [[-0.005, -11.668, 5.853], [2.965, -5.846, -11.732], [14.756, 2.919, 2.917]], "atoms, Å": [["Mg", 4.41, -16.06, -4.39], ["Mg", 4.4, -13.16, -4.4], ["Mg", 4.42, -10.25, -4.37], ["Mg", 4.43, -10.22, -1.47], ["Mg", 4.4, -10.22, 1.46], ["Mg", 4.44, -10.21, 4.37], ["Mg", 4.43, -7.27, 4.38], ["Mg", 4.39, -4.35, -1.51], ["Mg", 7.35, -10.23, -7.28], ["Mg", 4.42, -1.49, -1.5], ["Mg", 7.32, -16.05, -4.41], ["Mg", 7.33, -10.21, -4.38], ["Mg", 7.35, -10.18, -1.48], ["Mg", 7.32, -10.23, 4.39], ["Mg", 7.37, -7.3, -4.4], ["Mg", 7.37, -7.27, -1.48], ["Mg", 7.42, -7.22, 1.41], ["Mg", 7.36, -4.4, -7.34], ["Mg", 7.4, -4.37, 1.42], ["Mg", 7.33, -1.49, -1.48], ["Mg", 7.4, -1.51, 1.47], ["Mg", 10.3, -7.33, -7.34], ["Mg", 7.33, 1.41, 1.45], ["Mg", 10.35, -13.1, -1.45], ["Mg", 10.32, -10.25, -1.46], ["Mg", 10.36, -10.18, 4.38], ["Mg", 10.33, -7.24, 1.47], ["Mg", 10.37, -7.28, 4.4], ["Mg", 13.31, -13.12, -4.43], ["Mg", 10.33, -4.35, -4.43], ["Mg", 10.36, -4.37, 1.48], ["Mg", 10.4, -4.38, 4.43], ["Mg", 10.34, -1.46, -4.43], ["Mg", 10.33, -1.5, 1.5], ["Mg", 13.34, -7.32, -7.32], ["Mg", 10.35, 1.45, 1.44], ["Mg", 13.34, -13.13, -1.53], ["Mg", 13.29, -10.21, 4.38], ["Mg", 13.31, -7.32, -4.43], ["Mg", 13.31, -7.32, -1.54], ["Mg", 13.38, -4.41, -7.36], ["Mg", 13.29, -4.46, -4.41], ["Mg", 13.31, -4.42, -1.54], ["Mg", 16.32, -4.38, -7.34], ["Mg", 16.28, -13.13, -1.47], ["Mg", 1.41, -13.15, 1.42], ["Mg", 1.51, -10.18, -1.46], ["Mg", 1.47, -10.21, 1.42], ["Mg", 1.47, -7.27, -1.47], ["Mg", 1.44, -7.28, 1.44], ["Mg", 16.25, -1.44, -4.4], ["Mg", 1.47, -4.36, -4.45], ["Mg", 4.39, -7.32, -10.27], ["Al", 4.44, -10.25, -7.29], ["Al", 4.46, -13.12, -1.46], ["Al", 4.42, -7.33, -7.32], ["Al", 4.42, -7.28, -4.41], ["Al", 4.4, -7.23, -1.48], ["Al", 4.4, -7.23, 1.5], ["Al", 4.45, -4.37, -7.33], ["Al", 4.4, -4.36, -4.43], ["Al", 4.38, -4.37, 1.5], ["Al", 4.4, -13.14, 1.47], ["Al", 4.35, -1.49, 1.49], ["Al", 7.33, -13.14, -4.43], ["Al", 7.41, -13.13, -1.45], ["Al", 7.34, -10.17, 1.43], ["Al", 7.36, -7.34, -7.3], ["Al", 7.35, -7.28, 4.38], ["Al", 10.36, -13.12, -4.36], ["Al", 7.39, -4.41, -4.42], ["Al", 7.31, -4.37, -1.49], ["Al", 10.26, -10.23, -7.32], ["Al", 7.41, -13.18, 1.45], ["Al", 10.28, -10.23, -4.38], ["Al", 10.34, -10.2, 1.47], ["Al", 10.33, -7.29, -4.42], ["Al", 10.34, -7.34, -1.46], ["Al", 10.29, -4.37, -7.34], ["Al", 10.4, -4.35, -1.53], ["Al", 10.35, -1.44, -1.52], ["Al", 13.33, -10.2, -4.44], ["Al", 13.3, -10.2, -1.53], ["Al", 13.28, -10.18, 1.43], ["Al", 13.3, -7.26, 1.37], ["Al", 13.32, -7.3, 4.38], ["Al", 13.31, -7.25, 7.33], ["Al", 13.3, -4.38, 1.38], ["Al", 13.35, -4.36, 4.39], ["Al", 16.3, -10.2, -4.42], ["Al", 13.29, -1.51, -4.46], ["Al", 13.32, -1.46, -1.53], ["Al", 13.3, -1.52, 1.41], ["Al", 13.34, -1.46, 4.41], ["Al", 13.32, 1.41, 1.42], ["Al", 16.26, -10.24, -1.47], ["Al", 16.2, -10.22, 1.48], ["Al", 16.29, -7.33, -4.37], ["Al", 16.27, -7.32, -1.46], ["Al", 1.5, -10.19, 4.37], ["Al", 16.27, -4.37, -4.39], ["Al", 16.24, -4.35, -1.5], ["Al", 4.42, -13.12, -7.36], ["Al", 1.5, -4.4, -1.5], ["Al", 1.44, -4.37, 1.47], ["Al", 1.46, -1.52, -1.5], ["Ni", 2.96, -11.63, -8.75], ["Ni", 14.78, -8.75, 8.59], ["Ni", 2.95, -14.55, -5.99], ["Ni", 2.96, -14.5, -2.82], ["Ni", 2.91, -11.69, -5.91], ["Ni", 2.86, -11.78, -2.91], ["Ni", 2.99, -11.82, -0.05], ["Ni", 2.86, -11.74, 2.95], ["Ni", 2.99, -8.85, -8.69], ["Ni", 2.95, -8.74, -5.87], ["Ni", 2.95, -8.65, -3.02], ["Ni", 3.06, -8.62, 0.0], ["Ni", 2.89, -8.69, 2.95], ["Ni", 3.02, -5.88, -8.62], ["Ni", 3.04, -5.9, -5.87], ["Ni", 2.97, -5.85, -3.02], ["Ni", 2.96, -5.77, 0.03], ["Ni", 2.87, -5.78, 2.9], ["Ni", 3.09, -2.88, -5.91], ["Ni", 2.92, -2.92, -2.98], ["Ni", 2.87, -2.97, 0.03], ["Ni", 2.87, -0.07, -0.07], ["Ni", 5.84, -14.55, -5.94], ["Ni", 5.9, -14.51, -2.84], ["Ni", 5.83, -11.74, -5.9], ["Ni", 5.96, -11.82, -2.88], ["Ni", 5.94, -11.8, 0.04], ["Ni", 5.95, -11.74, 2.75], ["Ni", 5.86, -8.79, -8.77], ["Ni", 5.78, -8.69, -5.91], ["Ni", 5.77, -8.62, -2.93], ["Ni", 5.81, -8.64, 0.04], ["Ni", 5.94, -8.66, 2.84], ["Ni", 5.93, -8.6, 5.93], ["Ni", 5.88, -5.95, -8.69], ["Ni", 5.82, -5.85, -5.86], ["Ni", 5.85, -5.78, -3.01], ["Ni", 5.77, -5.79, -0.01], ["Ni", 5.88, -5.8, 2.91], ["Ni", 5.88, -2.91, -5.84], ["Ni", 5.94, -2.98, -3.1], ["Ni", 5.79, -2.97, 0.07], ["Ni", 5.78, -2.94, 2.93], ["Ni", 5.79, -0.11, 0.09], ["Ni", 8.84, -14.5, -2.94], ["Ni", 8.94, -11.72, -5.8], ["Ni", 8.82, -11.76, -3.02], ["Ni", 8.74, -11.65, 0.08], ["Ni", 8.84, -11.66, 2.84], ["Ni", 8.91, -8.77, -5.84], ["Ni", 8.98, -8.71, -2.97], ["Ni", 8.9, -8.79, 0.03], ["Ni", 8.79, -8.77, 2.89], ["Ni", 8.73, -8.66, 5.85], ["Ni", 8.76, -5.94, -8.77], ["Ni", 8.84, -5.85, -5.87], ["Ni", 8.9, -5.79, -2.92], ["Ni", 8.94, -5.74, -0.2], ["Ni", 8.75, -5.79, 3.07], ["Ni", 8.76, -2.93, -5.88], ["Ni", 8.81, -2.97, -2.92], ["Ni", 8.93, -2.98, -0.19], ["Ni", 8.8, -3.01, 3.04], ["Ni", 8.92, -0.08, -0.08], ["Ni", 11.72, -14.62, -2.95], ["Ni", 11.69, -11.62, -5.83], ["Ni", 11.83, -11.57, -3.04], ["Ni", 11.93, -11.58, 0.05], ["Ni", 11.86, -11.7, 2.85], ["Ni", 11.71, -8.87, -5.79], ["Ni", 11.76, -8.81, -3.0], ["Ni", 11.85, -8.78, 0.01], ["Ni", 11.92, -8.71, 2.82], ["Ni", 11.99, -8.68, 5.9], ["Ni", 11.76, -5.81, -8.73], ["Ni", 11.7, -5.85, -5.9], ["Ni", 11.66, -5.91, -2.93], ["Ni", 11.81, -5.84, -0.06], ["Ni", 12.01, -5.82, 2.91], ["Ni", 11.99, -5.78, 5.89], ["Ni", 11.85, -2.95, -5.91], ["Ni", 11.83, -2.84, -2.9], ["Ni", 11.87, -2.89, -0.1], ["Ni", 12.03, -2.93, 2.93], ["Ni", 11.9, -0.12, -0.02], ["Ni", 12.01, -0.08, 2.87], ["Ni", 14.93, -14.61, -3.08], ["Ni", 14.85, -11.55, -3.0], ["Ni", 14.72, -11.55, 0.0], ["Ni", 14.63, -11.67, 2.78], ["Ni", 14.96, -8.8, -5.83], ["Ni", 14.89, -8.83, -2.95], ["Ni", 14.78, -8.81, -0.04], ["Ni", 14.66, -8.73, 2.8], ["Ni", 14.74, -8.7, 5.94], ["Ni", 14.98, -5.91, -5.82], ["Ni", 14.98, -5.87, -2.95], ["Ni", 14.8, -5.84, -0.06], ["Ni", 14.62, -5.83, 2.88], ["Ni", 14.72, -5.83, 5.9], ["Ni", 14.8, -2.95, -5.77], ["Ni", 14.77, -2.93, -2.98], ["Ni", 14.73, -2.89, -0.03], ["Ni", 14.71, -2.84, 2.89], ["Ni", 14.72, -0.08, 0.07], ["Ni", 14.77, -0.11, 2.82]]}, "run_times": ["relaxations with the learned potential PET-MAD, and not DFT, 4 runs (212 atoms): 18 to 32 s each on 4 vCPUs (AMD EPYC, Intel Xeon).", "PBEsol test for moments, in VASP, 4 runs (212 atoms): 1,666 to 2,136 s each on 32 vCPUs (AMD EPYC).", "PBEsol relaxation, in VASP, 4 runs (212 atoms): 535 to 1,072 s each on 32 vCPUs (AMD EPYC, Intel Xeon).", "r²SCAN single point with optical matrix elements, in VASP, 6 runs (212 atoms): 2,410 to 5,010 s each on 32 vCPUs (AMD EPYC, Intel Xeon).", "PBEsol single point with optical matrix elements, in VASP, 6 runs (212 atoms): 1,692 to 5,879 s each on 32 vCPUs (AMD EPYC, Intel Xeon).", "LDA single point with optical matrix elements, in VASP, 6 runs (212 atoms): 1,559 to 3,003 s each on 32 vCPUs (AMD EPYC, Intel Xeon)."]}